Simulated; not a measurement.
{"formula": "SrCa4Cu2N4", "space_group": "P4/ncc", "property": "electric field gradients and quadrupole couplings", "method": {"name": "r²SCAN", "program": "dft", "known_error": "In our tests on 74 crystals, 83 quadrupole couplings of various elements lay typically 10% from the measured ones, and within 25% four times in five, though small ones can be far off."}, "notes": ["The gradients are for atoms at rest. Vzz is the tensor's principal value of largest size. A coupling is the size of eQVzz/h, for the isotope's tabulated quadrupole moment Q (Stone, IAEA, INDC(NDS)-0833, 2021)."], "caution": "The crystal's structure or ground state is in some doubt; see the notes after the results.", "structure": {"origin_choice": 2, "cell": {"a": 8.096, "c": 12.375}, "sites": [["Sr", "4c", 0.25, 0.25, 0.1468], ["Ca", "16g", 0.0809, 0.6321, 0.0888], ["Cu", "8f", 0.094, 0.906, 0.25], ["N", "16g", 0.0606, 0.6306, 0.8956]], "relaxed_in": "r²SCAN", "starting_structure": "a guess, made by putting other elements into another crystal's structure, and relaxing or resizing it with learned potentials"}, "values": {"sites": {"Sr": {"Vzz_1e21_V_per_m2": 16.8, "asymmetry": 0.0, "isotope": "87Sr", "quadrupole_coupling_size_MHz": 124, "highest_NQR_line_MHz": 20.7}, "Ca": {"Vzz_1e21_V_per_m2": -4.79, "asymmetry": 0.39, "isotope": "43Ca", "quadrupole_coupling_size_MHz": 4.73, "highest_NQR_line_MHz": 0.997}, "Cu": {"Vzz_1e21_V_per_m2": -13.2, "asymmetry": 0.15, "Vzz_axis": "towards a neighbouring N", "isotope": "63Cu", "quadrupole_coupling_size_MHz": 70.0, "highest_NQR_line_MHz": 35.1}, "N": {"Vzz_1e21_V_per_m2": -2.42, "asymmetry": 0.5, "isotope": "14N", "quadrupole_coupling_size_MHz": 1.2, "highest_NQR_line_MHz": 1.05}}}, "ground_state": {"method": "r²SCAN", "program": "dft", "energy_above_hull_meV_per_atom": 0, "magnetic_order": "none"}, "notes_on_the_results": {"notes": ["By Löwdin's projections, Cu's d orbitals hold 9.57 electrons, and dxy + dx²−y² − (dxz + dyz)/2 − dz² is +0.30, with z along the axis of Vzz. These counts move charge from anions to cations, so they compare only between sites with like neighbours, and to about 0.03 electron. A positive imbalance makes Vzz more positive, but uneven p orbitals, which aren't counted, often outweigh it.", "The remaining notes are on the crystal's structure and ground state.", "In r²SCAN, a gap as narrow as this crystal's is often half the real one, or less."]}, "run_times": {"this_property": ["r²SCAN single point with electric field gradients (44 atoms, 75 k-points): 25 s on 16 vCPUs (AMD EPYC).", "r²SCAN single point (44 atoms, 75 k-points): 21 s on 16 vCPUs (AMD EPYC).", "Together these used 12 vCPU-minutes."]}}